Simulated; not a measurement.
{"formula": "Pd4SbP", "space_group": "Cmc2_1", "property": "electric field gradients and quadrupole couplings", "method": {"name": "r²SCAN", "program": "dft", "known_error": "In our tests on 74 crystals, 83 quadrupole couplings of various elements lay typically 10% from the measured ones, and within 25% four times in five, though small ones can be far off."}, "notes": ["The gradients are for atoms at rest. Vzz is the tensor's principal value of largest size. A coupling is the size of eQVzz/h, for the isotope's tabulated quadrupole moment Q (Stone, IAEA, INDC(NDS)-0833, 2021). A site's number counts its element's sites in the structure's order.", "Spin–orbit coupling is left out, which can move the gradients at and beside Sb. In our tests it moved some heavy elements' by next to nothing, and Bi's in Bi₂Se₃ by over half."], "caution": "Some of these results are doubtful; see the notes after them.", "structure": {"cell": {"a": 3.678, "b": 15.651, "c": 6.791}, "sites": [["Pd", "4a", 0, 0.0241, 0], ["Pd", "4a", 0, 0.1639, 0.4436], ["Pd", "4a", 0, 0.3418, 0.6143], ["Pd", "4a", 0, 0.4233, 0.2098], ["Sb", "4a", 0, 0.1996, 0.8398], ["P", "4a", 0, 0.442, 0.8645]], "relaxed_in": "r²SCAN", "starting_structure": "a calculated one, made by putting other elements into a structure from the Materials Project or the Crystallography Open Database and relaxing it with the learned potential PET-OMat"}, "values": {"sites": {"Pd1": {"Vzz_1e21_V_per_m2": null}, "Pd2": {"Vzz_1e21_V_per_m2": null}, "Pd3": {"Vzz_1e21_V_per_m2": null}, "Pd4": {"Vzz_1e21_V_per_m2": null}, "Sb": {"Vzz_1e21_V_per_m2": -7.3, "asymmetry": 0.03, "Vzz_axis": "at 30° to its shortest bond (to Pd)", "isotope": "121Sb", "quadrupole_coupling_size_MHz": 95.8, "highest_NQR_line_MHz": 28.7}, "P": {"Vzz_1e21_V_per_m2": -2.48, "asymmetry": 0.71}}}, "ground_state": {"method": "r²SCAN", "program": "dft", "energy_above_hull_meV_per_atom": 13, "magnetic_order": "none"}, "notes_on_the_results": {"notes": ["In 10²¹ V/m², Vzz comes out as −3.38 (asymmetry 0.30) at Pd1, +2.11 (asymmetry 0.59) at Pd2, +2.26 (asymmetry 0.27) at Pd3 and −2.58 (asymmetry 0.46) at Pd4. That isn't given as a value, since it's what is left of large parts that cancel, on which our codes have disagreed.", "Among the atoms of Sb, Vzz lies along 2 different directions.", "By Löwdin's projections, Sb's p orbital along the axis of Vzz holds 1.17 electrons, and the two across it 1.10 each on average. These counts move charge from anions to cations, so they compare only between sites with like neighbours, and to about 0.03 electron. In our tests an imbalance of under 0.2 electron followed the gradient poorly.", "At P, a coarser mesh of k-points may change the gradient by up to a quarter, or by 0.04 × 10²¹ V/m² where it is small."]}, "run_times": {"this_property": ["r²SCAN single point with electric field gradients, 2 runs (12 atoms): 21 s (960 k-points) and 32 s (480 k-points) on 16 vCPUs.", "r²SCAN single point (12 atoms, 480 k-points): 40 s on 16 vCPUs (Intel Xeon).", "Together these used 25 vCPU-minutes."]}}